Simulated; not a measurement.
{"formula": "HfZrNi6", "space_group": "P6_3/mmc", "property": "relaxed structure and formation energy", "method": {"name": "r²SCAN", "program": "dft", "known_error": "On alloys and other crystals with few anions or none in our tests, it missed measured formation enthalpies by 0.05 eV per atom and volumes by 1.5% on average. Its competing phases and elements may have used any of our builds. Put on one zero, their energies agreed within 0.13 meV per atom in nine of ten, but about one magnetic run in fifty ended in another state."}, "notes": ["A learned potential took the relaxation's first steps, and DFT finished it. No distortion of lower symmetry was looked for, except any that an order of spins or orbitals brings, so the crystal may be unstable against one.", "The values with spin–orbit coupling rest on a further run, with no atom moved. All the others leave it out.", "The hull is built from a list of measured and predicted phases of these elements, in the same method. Most of those were relaxed by a learned potential and then loosely by DFT, which in a few left the potential's cell as it was.", "In our tests the cohesive energies of 22 transition metals missed by 0.4 eV per atom on average, and a compound carries its elements' errors in proportion.", "The states at the Fermi level are averaged over about 0.1 eV.", "A label such as Ni1 counts that element's sites, in the structure's order.", "The formation energy is relative to hcp Hf, ω-Zr (lower in r²SCAN than its usual form) and ferromagnetic fcc Ni.", "Our list of phases has no other structure of this formula, so none was compared."], "values": {"formation_energy_eV_per_atom": -0.466, "energy_above_hull_meV_per_atom": 5, "cohesive_energy_eV_per_atom": 5.46, "band_gap_eV": 0.0, "states_at_fermi_level_per_eV_per_atom": 0.16, "unenhanced_sommerfeld_coefficient_mJ_per_K2_per_mol_of_atoms": 0.39, "density_g_per_cm3": 10.17, "volume_Å3_per_atom": 12.69, "magnetic_order": "none", "formation_energy_with_spin_orbit_eV_per_atom": -0.469, "band_gap_with_spin_orbit_eV": 0.0, "states_at_fermi_level_with_spin_orbit_per_eV_per_atom": 0.16, "dimensions_of_bonding": 3, "is_polar": false, "nearest_neighbours_Å": {"Ni–Ni": 2.45, "Zr–Ni": 2.61, "Hf–Ni": 2.62}, "neighbours": {"Hf": "12 Ni (6 at 2.62 and 6 at 2.67 Å) [cuboctahedron]", "Zr": "12 Ni (6 at 2.61 and 6 at 2.63 Å) [anticuboctahedron]", "Ni1": "8 Ni (4 at 2.58 and 4 at 2.62 Å), 2 Zr at 2.61 Å and 2 Hf at 2.62 Å [cuboctahedron]", "Ni2": "8 Ni (2 at 2.45, 4 at 2.58 and 2 at 2.80 Å), 2 Zr at 2.63 Å and 2 Hf at 2.67 Å [anticuboctahedron]"}, "shortest_distances_of_other_pairs_Å": {"Hf–Zr": 3.7}, "lowest_mixture_of_other_formulas": [{"formula": "HfNi3", "space_group": "P6_3/mmc", "share_of_atoms": 0.5, "formation_energy_eV_per_atom": -0.501}, {"formula": "ZrNi3", "space_group": "P6_3/mmc", "share_of_atoms": 0.5, "formation_energy_eV_per_atom": -0.441, "structure_is_from": "the Materials Project"}], "energy_above_that_mixture_meV_per_atom": 5}, "structure": {"cell": {"a": 5.248, "c": 8.51}, "sites": [["Hf", "2a", 0, 0, 0], ["Zr", "2c", "1/3", "2/3", 0.25], ["Ni", "6g", 0.5, 0, 0], ["Ni", "6h", 0.8221, 0.6442, 0.25]], "relaxed_in": "r²SCAN", "before_relaxation": {"source": "a calculated one, made by putting other elements into a structure from the Materials Project or the Crystallography Open Database and relaxing it with the learned potential PET-OMat", "space_group": "P6_3/mmc", "cell": {"a": 5.276, "c": 8.595}, "sites": [["Hf", "2a", 0, 0, 0], ["Zr", "2c", "1/3", "2/3", 0.25], ["Ni", "6g", 0.5, 0, 0], ["Ni", "6h", 0.8231, 0.6462, 0.25]]}}, "notes_on_the_results": {"notes": ["No lower state came from starting with parallel spins.", "Its electrons could fill whole bands, but these overlap the next by at least 0.79 eV."]}, "run_times": {"relaxation_and_ground_state": ["The learned potential PET-OMat, first guess at the structure, which DFT may not use (16 atoms): 7 s on 4 vCPUs (AMD EPYC).", "r²SCAN single point, 5 runs (16 atoms): from 11 s (196 k-points, light settings) to 28 s (600 k-points) on 4 vCPUs, summing to 83 s.", "r²SCAN relaxation (16 atoms, 245 k-points, 6 steps): 23 s on 4 vCPUs (AMD EPYC).", "r²SCAN single point with band energies (16 atoms, 320 k-points, bands at 125 k-points): 43 s on 4 vCPUs (AMD EPYC).", "r²SCAN single point with density of states (16 atoms, 144 k-points, 1,152-point k-mesh for the density of states): 24 s on 4 vCPUs (AMD EPYC).", "r²SCAN+SOC single point with density of states (16 atoms, 144 k-points, 1,152-point k-mesh for the density of states): 92 s on 4 vCPUs (AMD EPYC 9R45).", "Together these used 18 vCPU-minutes."]}}